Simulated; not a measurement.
{"formula": "BaSrCuSi3", "space_group": "Fmmm", "property": "Bader charges", "method": {"name": "r²SCAN, with Bader's analysis of the density", "program": "our DFT code", "known_error": "In our tests on over 100 crystals, our DFT code's and VASP's mean charges of an element differed by 0.01 e in the median, and by about 0.3 e at most, in perchlorates, where our DFT code's match a calculation with all the electrons."}, "notes": ["Sites are numbered by element in the order of the structure's list, and are given only where an element's atoms differ by 0.05 e or more.", "A Bader charge is not an oxidation state: in a salt it's usually smaller, and in an alloy it also counts how the atoms share the space.", "Our own script averages the atoms' charges, and gives any maximum of the density on a bond between two like atoms of a non-metal or metalloid to those atoms.", "Electrons between the atoms, as in an electride, count as an atom's unless the density has a maximum there."], "structure": {"cell": {"a": 8.244, "b": 9.677, "c": 14.436}, "sites": [["Ba", "8f", 0.25, 0.25, 0.25], ["Sr", "8h", 0, 0.2437, 0], ["Cu", "8i", 0, 0, 0.3347], ["Si", "8i", 0, 0, 0.1642], ["Si", "16n", 0.2462, 0, 0.4179]], "relaxed_in": "r²SCAN", "starting_structure": "a calculated one from the Open Quantum Materials Database"}, "values": {"mean_charges_e": {"Ba": 1.22, "Sr": 1.37, "Cu": -0.41, "Si": -0.73}, "charges_of_unlike_sites_e": {"Si1": -0.78, "Si2": -0.7}, "mean_basin_volumes_Å3": {"Ba": 26.6, "Sr": 20.2, "Cu": 20.0, "Si": 25.7}}, "ground_state": {"method": "r²SCAN", "program": "our DFT code", "energy_above_hull_meV_per_atom": 18, "magnetic_order": "none"}, "notes_on_the_results": {"notes": ["The remaining notes are on the crystal's structure and ground state.", "Another structure of this formula, one from OQMD in space group Fmmm too but with its atoms arranged differently, lies 14 meV per atom below the crystal."]}, "run_times": {"this_property": ["Our DFT code, r²SCAN single point with Bader charges (12 atoms, 300 k-points): 36 s on 4 vCPUs (AMD EPYC)."]}}